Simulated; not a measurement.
{"formula": "MgMnGa4Se8", "space_group": "P-4", "property": "surface energy and band edges", "of": {"face": "(1 0 1)", "terminations": ["MgMn, with 2 Se at 0.67 Å beneath it as cut", "2 Se, with 2 Ga at 0.67 Å beneath it as cut"]}, "method": {"name": "r²SCAN+rVV10 on a slab", "program": "dft"}, "notes": ["The cut breaks 2.9 Ga–Se (2.42 Å), 2.9 Mg–Se (2.57 Å) and 2.9 Mn–Se (2.54 Å) bonds per nm², for the two new faces together.", "The slab's two sides differ, so its energy and stress are their means, and any pair of numbers is in the order of the terminations.", "The slab is bare and stoichiometric. A learned potential (PET-OMat) chose its cut.", "The remaining notes are on the crystal's structure and ground state.", "Without a U, the gap in r²SCAN+rVV10 of a compound with moments on an open d shell can be several times too narrow.", "r²SCAN+rVV10 can choose the wrong magnetic order, or give one to a crystal that really has none."], "caution": "Some of these results are doubtful; see the notes after them.", "structure": {"cell": {"a": 5.685, "c": 10.767}, "sites": [["Mg", "1a", 0, 0, 0], ["Mn", "1d", 0.5, 0.5, 0.5], ["Ga", "1b", 0, 0, 0.5], ["Ga", "1c", 0.5, 0.5, 0], ["Ga", "2g", 0, 0.5, 0.2508], ["Se", "4h", 0.2327, 0.2484, 0.634], ["Se", "4h", 0.2537, 0.73, 0.8636]], "relaxed_in": "r²SCAN+rVV10", "starting_structure": "a calculated one, made by putting other elements into a structure from the Materials Project or the Crystallography Open Database and relaxing it with the learned potential PET-OMat", "slab": {"atoms": 84, "thickness_A": 30.2, "surface_cell": {"a": 5.68, "b": 12.18, "gamma": 90.0}}}, "values": {"mean_surface_energy_J_per_m2": null, "ionisation_energy_eV": null, "electron_affinity_eV": null}, "ground_state": {"method": "r²SCAN+rVV10", "program": "dft", "energy_above_hull_meV_per_atom": 0, "magnetic_order": "antiferromagnetic"}, "notes_on_the_results": {"notes": ["As cut, the slab has an electric field inside, from a polar cut or from charge that passes between its sides, and it wasn't relaxed. Another termination of this face needn't have one. Such a field tilts a slab's levels, and makes its energy depend on its thickness. So its figures are unreliable, and none is given as a value."], "on_the_method": {"known_error": "None applies, since it gives no value."}}, "run_times": {"this_property": ["The learned potential PET-OMat, first guess at the structure, which DFT may not use (28 atoms): 9 s on 4 vCPUs (AMD EPYC).", "The learned potential PET-OMat, screening and relaxations of candidate slabs, 5 runs: from 80 s (at most 96 atoms, 1 face) to 3.0 min (at most 96 atoms, 7 faces) on 16 vCPUs (AMD EPYC), summing to 10 min.", "r²SCAN+rVV10 single point, 26 runs (spin-polarised): from 15 s (28 atoms, 24 k-points) to 6.2 min (84 atoms, 8 k-points, cell with vacuum) on 16 vCPUs, summing to 70 min.", "r²SCAN+rVV10 single point, 5 runs (spin-polarised, cell with vacuum): from 8.2 min (140 atoms, 20 k-points) to 27 min (84 atoms, 50 k-points) on 32 vCPUs, summing to 86 min.", "r²SCAN+rVV10 relaxation in a fixed cell, 8 runs (spin-polarised, cell with vacuum): from 67 s (56 atoms, 4 k-points, 5 steps) to 14 min (140 atoms, 4 k-points, 10 steps) on 16 vCPUs (AMD EPYC), summing to 37 min.", "r²SCAN+rVV10 single point with band energies, 5 runs (spin-polarised): from 13 s (28 atoms, 12 k-points, bands at 1 k-point) to 21 min (140 atoms, 4 k-points, bands at 14 k-points, cell with vacuum) on 16 vCPUs (AMD EPYC), summing to 70 min.", "HSE06 single point with band energies (28 atoms, 12 k-points, bands at 3 k-points, spin-polarised): 1.8 min on 32 vCPUs (AMD EPYC).", "HSE06 single point, 4 runs (spin-polarised, cell with vacuum): from 4.5 min (56 atoms, 2 k-points) to 11 min (84 atoms, 2 k-points) on 16 vCPUs (AMD EPYC), summing to 29 min.", "Together these used 104 vCPU-hours.", "These runs were for 7 cuts of its faces together."]}}